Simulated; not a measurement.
{"formula": "Ga2S3", "space_group": "Cc", "property": "the optical frequencies, with the atoms that move in each", "method": {"name": "lattice dynamics at Γ, starting from the crystal as relaxed in B3LYP", "program": "our DFT code", "run_in": "B3LYP", "as_run": ["Our DFT code calculated the vibrations at Γ by perturbation theory in B3LYP, for the relaxed crystal. The force constants come from a coarser k-mesh than usual, and are corrected by the change that r²SCAN shows between the two."], "in_general": "The harmonic frequencies at the zone centre of the primitive cell are calculated in the ground state's own method and magnetic order, for a metal or an insulator. They leave out the longitudinal shift, anharmonicity and the rest of the zone, so they can't show that a crystal is stable. Against 15 or more crystals' measurements, r²SCAN's and HSE06's highest frequency was typically 2 or 3% off, more if soft. Our DFT code gives the force constants, or VASP the forces on displaced atoms, from which our own scripts take them. The scripts impose the crystal's symmetry and the acoustic sum rule, and find the modes."}, "notes": ["Our DFT code calculated the vibrations at Γ by perturbation theory in B3LYP, for the relaxed crystal. The force constants come from a coarser k-mesh than usual, and are corrected by the change that r²SCAN shows between the two."], "structure": {"cell": {"a": 11.586, "b": 6.623, "c": 7.197, "beta": 121.26}, "sites": [["Ga", "4a", 0, 0.064, 0], ["Ga", "4a", 0.1594, 0.4017, 0.4897], ["S", "4a", 0.0369, 0.4067, 0.1081], ["S", "4a", 0.1967, 0.0953, 0.6362], ["S", "4a", 0.3642, 0.424, 0.1196]], "relaxed_in": "B3LYP", "starting_structure": "a measured one from the Crystallography Open Database"}, "values": {"lowest_optical_vibration_at_Γ_in_cm⁻¹": 75, "highest_vibration_at_Γ_without_the_longitudinal_shift_in_cm⁻¹": 394}, "notes_on_the_results": {"notes": ["Optical vibrations at Γ in cm⁻¹, each with the element that has the largest share of its kinetic energy: 75 (57% Ga), 83 (64% Ga), 89 (70% S), 99 (70% Ga), 110 (65% S), 113 (80% Ga), 140 (50% S), 141 (50% Ga), 144 (69% Ga), 156 (55% Ga), 166 (52% Ga), 208 (84% S), 249 (66% Ga), 259 (52% Ga), 268 (51% Ga), 290 (73% S), 305 (82% S), 310 (81% S), 312 (86% S), 313 (81% S), 332 (97% S), 337 (88% S), 339 (95% S), 369 (68% S), 369 (63% S), 393 (80% S), 394 (81% S). In a polar crystal these are the transverse frequencies.", "Each element's frequency in cm⁻¹, if one of its atoms moved in every primitive cell, all in step, with the other atoms held, as a root mean square over sites and directions: Ga 200 and S 271. The root mean square of all the frequencies at Γ, with the three acoustic ones as zero, is 245 cm⁻¹."]}, "run_times": {"this_calculation": ["Our DFT code, B3LYP DFPT Γ-point phonons with their ground state (10 atoms, 16 k-points): 10 min on 16 vCPUs (AMD EPYC).", "Our DFT code, r²SCAN DFPT Γ-point phonons with their ground state, 2 runs (10 atoms): 11 s (16 k-points) and 14 s (4×4×4 k-mesh) on 16 vCPUs (AMD EPYC).", "Together these used 2.8 vCPU-hours."]}}